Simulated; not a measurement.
{"formula": "NbRh3", "space_group": "Pm-3m", "property": "relaxed structure and ground state", "method": {"name": "rVV10", "program": "VASP 6.6.1", "in_general": "The crystal is relaxed with density functional theory in VASP, a plane-wave PAW code, using rVV10, a nonlocal van der Waals functional, with spin. DFT starts from a learned potential's guess (PET-MAD or PET-OMat) where that lies near the starting structure, and from the starting structure too where the guess goes far. A few collinear magnetic orders are tried wherever a moment survives, and the relaxation keeps the starting symmetry unless such an order lowers it. All this is at 0 K, for perfectly ordered crystals, without zero-point energy, spin–orbit coupling or a Hubbard U. VASP gives the energies, forces and stresses, and our own optimiser moves the atoms and the cell, with the stress corrected for the finite cutoff."}, "structure": {"cell": {"a": 3.926}, "sites": [["Nb", "1a", 0, 0, 0], ["Rh", "3c", 0, 0.5, 0.5]], "relaxed_in": "rVV10", "starting_structure": "a measured one from the Crystallography Open Database", "before_relaxation": {"space_group": "Pm-3m", "cell": {"a": 3.857}, "sites": [["Nb", "1a", 0, 0, 0], ["Rh", "3c", 0, 0.5, 0.5]]}}, "values": {"volume_Å3_per_atom": 15.13, "density_g_per_cm3": 11.02, "formation_energy_eV_per_atom": -0.52, "band_gap_eV": 0.0, "magnetic_order": "none"}, "measured": ["Measured at an unlisted temperature: a = 3.857 Å (Transactions of the Metallurgical Society of AIME 230, 1250, 1964; COD 1539040). The relaxed volume is 5.5% larger."], "notes_on_the_results": {"notes": ["Relaxed NbRh₃: space group Pm-3m, 4 atoms in the primitive cell, 15.13 Å³ per atom, 11.02 g/cm³", "Neighbours: Nb has 12 Rh at 2.78 Å [cuboctahedron]. Rh has 4 Nb at 2.78 Å and 8 Rh at 2.78 Å [cuboctahedron]. The shortest Nb–Nb distance is 3.93 Å.", "Formation energy: −0.520 eV per atom, from bcc Nb (space group Im-3m) and fcc Rh (space group Fm-3m).", "Magnetism: no moments. No lower state came from starting with parallel spins.", "Band gap (rVV10): none, so it is a metal. The density of states at the Fermi level, averaged over about 0.1 eV, is 0.58 per eV per atom."]}, "run_times": {"this_calculation": ["VASP, rVV10 single point, 3 runs (4 atoms, light settings): from 14 s (500 k-points) to 31 s (5×5×5 k-mesh, spin-polarised) on 16 vCPUs, summing to 75 s.", "The learned potential PET-OMat, finite-difference Hessian to precondition DFT's relaxation, 2 runs (4 atoms): 6 to 8 s each on 4 vCPUs (AMD EPYC).", "VASP, rVV10 relaxation, 2 runs (4 atoms, 3 steps): 42 s (500 k-points) and 2.3 min (2,048 k-points) on 16 vCPUs (AMD EPYC).", "VASP, rVV10 single point with band energies (4 atoms, 686 k-points, bands at 85 k-points): 40 s on 16 vCPUs (AMD EPYC).", "Together these used 79 vCPU-minutes."]}}